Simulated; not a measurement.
{"formula": "Lu", "space_group": "R-3m", "property": "magnetic moments under pressure", "method": {"name": "r²SCAN, from cells of slightly less and more volume with the shape and atoms relaxed, at 0 K", "program": "dft", "known_error": "In our tests of r²SCAN on three strongly magnetic metals, the net moment's fall with pressure was within 12% of the measured one in two of them, but three times too small in YFe₂, and in 29 crystals whose d ln m/d ln V was 1 or more, another meta-GGA found no magnetic order in half, and typically differed by a factor of two in the rest."}, "notes": ["The remaining notes are on the crystal's structure and ground state.", "A real form can lie above another if it is made at high pressure or temperature. DFT can also misrank two forms, as r²SCAN puts rutile above anatase, and hcp Co above bcc.", "r²SCAN can give a metal moments that are too large, or that the real one lacks, and can choose the wrong order."], "structure": {"cell": {"a": 3.466, "c": 25.128}, "sites": [["Lu", "3a", 0, 0, 0], ["Lu", "6c", 0, 0, 0.2221]], "relaxed_in": "r²SCAN", "starting_structure": "a calculated one from the Materials Project"}, "values": {"log_moment_slope_with_log_volume": 0.35, "hydrostatic_bulk_modulus_GPa": 46.2}, "measured": ["Measured on Lu (P63/mmc): bulk modulus 47.6 GPa (CRC handbook value)."], "ground_state": {"method": "r²SCAN", "program": "dft", "energy_above_hull_meV_per_atom": 14, "magnetic_order": "antiferromagnetic"}, "notes_on_the_results": {"notes": ["With 2% less and more volume (steps of 0.02 in ln V), and the shape and atoms relaxed, in the same magnetic order, the pressure changes by +0.95 and −0.89 GPa, which is a bulk modulus of 46.2 GPa. Each 1% of volume changes a by 0.30% and c by 0.41%.", "The integral of the spin density's size, which is 0.48 μB per atom, changes by −0.78% when squeezed and by +0.61% when stretched, so d ln m/d ln V is 0.35.", "The remaining notes are on the crystal's structure and ground state.", "Another structure of this formula, a measured one (COD 1538083) in space group P6_3/mmc, lies 14 meV per atom below the crystal."]}, "run_times": {"this_property": ["r²SCAN relaxation in a fixed cell, 5 runs (3 atoms, 2,700 k-points, spin-polarised): from 29 s (1 step) to 49 s (3 steps) on 16 vCPUs (AMD EPYC), summing to 3.0 min."]}}